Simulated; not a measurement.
{"formula": "CaCd2F6", "space_group": "P4_2/mnm", "property": "electric field gradients and quadrupole couplings", "method": {"name": "r²SCAN", "program": "dft", "known_error": "In our tests on 74 crystals, 83 quadrupole couplings of various elements lay typically 10% from the measured ones, and within 25% four times in five, though small ones can be far off."}, "notes": ["The gradients are for atoms at rest. Vzz is the tensor's principal value of largest size. A coupling is the size of eQVzz/h, for the isotope's tabulated quadrupole moment Q (Stone, IAEA, INDC(NDS)-0833, 2021). A site's number counts its element's sites in the structure's order.", "The remaining notes are on the crystal's structure and ground state.", "The gap of a halide in r²SCAN is typically 25 to 35% too narrow, by our tests."], "caution": "Some of these results are doubtful; see the notes after them.", "structure": {"cell": {"a": 5.125, "c": 10.593}, "sites": [["Ca", "2a", 0, 0, 0], ["Cd", "4e", 0, 0, 0.3332], ["F", "4f", 0.3086, 0.3086, 0], ["F", "8j", 0.3058, 0.3058, 0.3324]], "relaxed_in": "r²SCAN", "starting_structure": "a calculated one from the Alexandria database"}, "values": {"sites": {"Ca": {"Vzz_1e21_V_per_m2": 2.51, "asymmetry": 0.33, "Vzz_axis": "at right angles to c", "isotope": "43Ca", "quadrupole_coupling_size_MHz": 2.47, "highest_NQR_line_MHz": 0.524}, "Cd": {"Vzz_1e21_V_per_m2": 5.63, "asymmetry": 0.21}, "F1": {"Vzz_1e21_V_per_m2": -4.94, "asymmetry": 0.65}, "F2": {"Vzz_1e21_V_per_m2": 5.64, "asymmetry": 0.86}}}, "ground_state": {"method": "r²SCAN", "program": "dft", "energy_above_hull_meV_per_atom": 60, "magnetic_order": "none"}, "notes_on_the_results": {"notes": ["Where the asymmetry is near 1, Vzz's sign and axis say little."]}, "run_times": {"this_property": ["r²SCAN single point with electric field gradients (18 atoms, 150 k-points): 19 s on 4 vCPUs (Intel Xeon)."]}}